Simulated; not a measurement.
{"formula": "Sb2TeSe2", "space_group": "R3m", "property": "core-level shift in X-ray photoemission", "of": {"line": "Te 3d", "reference": "NiTe₂, in space group 164"}, "method": {"name": "r²SCAN without spin–orbit coupling, with a core electron taken out of one atom in a supercell of 80 atoms, and the valence electrons relaxed (ΔSCF). Our own script subtracts the reference crystal's result", "program": "VASP 6.6.1, with our DFT code and pydefect 0.10.1 for a charged supercell's images", "known_error": "In our tests on 31 lines of mostly covalent crystals with a gap and no oxygen or halogen, it missed the measured shifts by 0.3 eV on average, usually too high, and by about 0.9 in diamond, AlN and ZnS, while in ionic oxides most shifts were about 1 eV too high."}, "notes": ["The hole leaves the supercell charged. The screening part includes a correction of +0.06 eV for its periodic images, with the electrons' permittivity of 16.6 to 30.3 that our DFT code gives in r²SCAN.", "Counted from the valence band's top, as the known error's measurements of such crystals are too, a shift tells as much of that top as of the atom's charge. Counted from the Fermi level, as most spectra are, the line would lie higher by up to that top's real distance from the conduction band. The top is r²SCAN's, whose error differs between kinds of state, so a small shift between two crystals with unlike tops may be the functional's.", "If the valence band's top is mainly of the p states of Te, spin–orbit coupling would raise it, and the shift with it, by tenths of an eV.", "A positive shift is a higher binding energy than the reference's. The initial-state part is from the level's depth in the ground state, and the screening part is positive where the hole is screened less well than in the reference. Satellites, vibrations and surfaces are left out.", "The level's depth is from the crystal's own cell, and the screening part from two runs of the supercell with the same settings, with the hole and without. There the hole's atom is a species of its own, and the others may have softer PAW files.", "The reference was calculated at its measured structure.", "The remaining notes are on the crystal's structure and ground state.", "The ground state's two gaps alone don't show whether spin–orbit coupling has inverted the bands.", "Without spin–orbit coupling, a narrow gap in r²SCAN+rVV10 of a compound of Sb, Te, Hg or Tl can be too wide as well as too narrow.", "With spin–orbit coupling a gap in r²SCAN+rVV10 is usually too narrow, unless the bands are inverted, so it needn't be nearer the real one than the gap without."], "caution": "The crystal's structure or ground state is in some doubt; see the notes after the results.", "values": {"binding_energy_from_the_valence_band_top_eV": 572.48, "binding_energy_shift_eV": -0.14, "initial_state_part_eV": -0.45, "screening_part_eV": 0.31, "counted_from": "the valence band's top", "reference_counted_from": "the Fermi level"}, "structure": {"cell": {"a": 4.116, "c": 29.679}, "sites": [["Sb", "3a", 0, 0, 0], ["Sb", "3a", 0, 0, 0.2097], ["Te", "3a", 0, 0, 0.3928], ["Se", "3a", 0, 0, 0.6041], ["Se", "3a", 0, 0, 0.8258]], "relaxed_in": "r²SCAN+rVV10", "starting_structure": "a calculated one from the Materials Project"}, "ground_state": {"method": "r²SCAN+rVV10", "program": "our DFT code", "energy_above_hull_meV_per_atom": 9, "magnetic_order": "none"}, "notes_on_the_results": {"notes": ["The remaining notes are on the crystal's structure and ground state.", "Learned potentials relaxed some other structures of this formula and put them higher, and DFT didn't calculate them, so one may still be lower."]}, "run_times": {"this_property": ["Our DFT code, r²SCAN DFPT permittivity and Born charges with their ground state (5 atoms, 338 k-points, 3,267-point k-mesh for the density and further k-points of its own for the field's response): 82 s on 16 vCPUs (AMD EPYC).", "pydefect, image-charge correction: 1 s on 4 vCPUs (Intel Xeon).", "Its runs, timed or not, include those on its reference."]}}